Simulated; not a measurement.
{"formula": "LaSe2", "space_group": "P2_1/c", "property": "point defect", "of": {"defect": "Se vacancy", "site": ["Se", "4e", 0.4978, 0.6762, 0.384]}, "method": {"name": "r²SCAN+rVV10 supercell at one k-point, searched from several starting structures in PBEsol, corrected for its size, and set against HSE06's band edges", "program": "VASP 6.6.1, with our DFT code for the band edges and the permittivity, and pydefect 0.10.1 for the correction", "known_error": "Seven anion vacancies' levels were 0.6 eV from measured ones on average; formation energies were 0.5 eV off for Schottky and Frenkel pairs, nearly all in halides, and a like calculation of neutral oxygen vacancies was 0.8 eV off."}, "notes": ["Charges from +2 to −2 were calculated, in a supercell of 48 atoms whose images lie 12.0 Å apart. There, at one mean-value k-point, away from Γ, VASP relaxed 13 defect structures with PBEsol, and then, with r²SCAN+rVV10, the best at each charge that the defect held. A relaxation stops, often at its first step in the second functional, once it is predicted to gain under 4 meV more in the first or 8 meV in the second, and that gain is counted. One that runs out of steps may have up to 50 meV left. The size correction (after Kumagai and Oba) uses a static permittivity of 17 to 41 by axis. Of two sites it is on the one that is lowest at a charge of 0, by 2.79 eV in PBEsol. Its other charges were started only there, and on another site its levels may differ."], "caution": "Some of these results are doubtful; see the notes after them.", "structure": {"cell": {"a": 8.585, "b": 4.262, "c": 8.516, "beta": 90.16}, "sites": [["La", "4e", 0.2236, 0.2211, 0.3727], ["Se", "4e", 0.1344, 0.7418, 0.1253], ["Se", "4e", 0.4978, 0.6762, 0.384]], "relaxed_in": "r²SCAN+rVV10", "starting_structure": "a calculated one from the Materials Project"}, "values": {"host_band_gap_eV": 0.68, "stable_charges": [-1, -2], "further_charges_may_be_stable": true, "transition_levels": [{"charges": "-1/-2", "above_valence_band_eV": null, "below_conduction_band_eV": null}], "formation_energy_with_fermi_level_at_valence_band_top_eV": {"-1": null, "-2": 0.59}, "formation_energy_with_fermi_level_in_mid_gap_eV": -0.09, "growth_for_these_energies": {"favours_the_defect": "most", "chemical_potentials_from_elements_at_0_K_eV": {"Se": -0.32}, "in_equilibrium_with": ["solid La₁₀Se₁₉ from the Materials Project"]}, "opposite_growth": {"chemical_potentials_from_elements_at_0_K_eV": {"Se": 0.0}, "in_equilibrium_with": ["elemental Se"], "adds_to_formation_energy_eV": 0.32}}, "ground_state": {"method": "r²SCAN+rVV10", "program": "our DFT code", "energy_above_hull_meV_per_atom": 0, "magnetic_order": "none"}, "notes_on_the_results": {"notes": ["Aligned by the mean electrostatic potential, HSE06's valence-band top lies 0.18 eV below r²SCAN+rVV10's, and its conduction-band bottom 0.05 eV above r²SCAN+rVV10's, whose gap is 0.44 eV with the supercell's settings. Unless it is said below, a deep level stays put while those edges move, so its depth changes by that edge's shift.", "The level (−1/−2) isn't settled: at a charge of −1, its hole might trap itself in so polar a crystal, and no distortion that would trap it was calculated. It isn't known whether the defect can turn positive.", "At a charge of −2, its nearest Se (at first 2.48 Å away) moves about 0.1 Å inwards.", "At a charge of 0 it or the atoms near it can rearrange, but the best such structure that was found misses being stable by 0.15 eV where it comes nearest: its nearest Se (at first 2.48 Å away) moves about 0.25 Å inwards.", "Much of the conduction-band bottom lies on La, whose 4f levels r²SCAN+rVV10 misplaces, so the defect's levels are less sure than usual.", "These further numbers aren't settled. A state at a charge of −1 isn't counted, since a carrier might trap itself more deeply. If it is counted, then by r²SCAN+rVV10's own states, at +2, 0, −1 and −2, (−1/−2) lies 0.08 eV inside the valence band, and (0/−1) lies 0.04 eV inside the valence band. A carrier in a wide orbital is counted from its band edge there, and moves with it from r²SCAN to HSE06. The energy of so spread a hole depends on the cell. At its one k-point, the perfect crystal's highest filled level lies 0.39 eV below the valence-band top.", "Whether a charge more positive than −1 is stable isn't known, since that turns on an energy that this method can't give.", "These numbers aren't settled, and are only for information. With the Fermi level at the valence-band top, the formation energy came out at 1.25 eV at a charge of +2, 0.56 eV or less at 0 and 0.56 eV or less at −1. A bound isn't a run's energy, but that of the next charge with a weakly bound carrier added.", "With the Fermi level less than 0.38 eV below the conduction-band bottom its energy is below zero, so it would form until it had pushed the Fermi level back.", "The remaining notes are on the crystal's structure and ground state.", "In r²SCAN+rVV10, a gap as narrow as this crystal's is often half the real one, or less."]}, "run_times": {"this_property": ["Our DFT code, r²SCAN single point, 2 runs (12 atoms): 10 s (36 k-points) and 18 s (108 k-points) on 4 vCPUs (AMD EPYC).", "Our DFT code, r²SCAN single point with band energies (12 atoms, 72 k-points, bands at 147 k-points): 20 s on 16 vCPUs (AMD EPYC).", "Our DFT code, r²SCAN single point with band energies, 3 runs (12 atoms, 72 k-points): from 13 s (bands at 4 k-points) to 19 s (bands at 31 k-points) on 4 vCPUs (AMD EPYC), summing to 49 s.", "Our DFT code, HSE06 single point with band energies (12 atoms, 72 k-points, bands at 2 k-points): 6.6 min on 16 vCPUs (AMD EPYC).", "Our DFT code, r²SCAN DFPT Γ-point phonons, permittivity and Born charges with their ground state (12 atoms, 72 k-points, 270-point k-mesh for the density and further k-points of its own for the field's response): 4.4 min on 16 vCPUs (AMD EPYC).", "pydefect, finite-size charge corrections, 13 runs: 2 to 3 s each on 4 vCPUs (AMD EPYC), summing to 32 s.", "Its runs, timed or not, include those on the perfect crystal, and any on an element, but not those behind its hull of competing phases."]}}